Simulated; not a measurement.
{"formula": "FePd9Sb2", "space_group": "P4/mmm", "property": "orbital make-up of the electronic states", "method": {"name": "r²SCAN, with Löwdin's projections of the states", "program": "our DFT code", "known_error": "In our tests on 61 crystals, our DFT code and VASP agreed within 0.05 eV on a centre and 1 point on a share nine times in ten, but another choice of orbitals often changes a share by 10 to 60% of itself, and typically moves a centre by 0.1 eV, or by 0.3 for an early metal's d and 0.7 for a metal's p."}, "notes": ["Our DFT code projects the states on free atoms' orbitals, made orthogonal by Löwdin's method, and our own script averages over energy, so counts and shares are approximate.", "A shell's centre is the mean energy of the middle 80% of its filled states, over all its element's atoms, and its marks are the means around their 10% and 90% points. Its count includes its share of the bonds, so a formally empty shell has one too.", "Energies are from the Fermi level, and states are counted down to −12 eV, or −17 for Sb 5s and Sb 5p. A shell may have gaps between its marks, so its centre is a mean and needn't be a level. Weight in a distant band can pull a mark far out, and the centre too.", "Densities of states are of both spins, and are converged to about 5%, except beside narrow peaks and in dips. Those at the Fermi level are averaged over about 0.1 eV, so beside a steep edge they take in its tail.", "The rest of the states lies in shells that aren't named, such as most elements' outer s, or in no orbital, as between the atoms. Most metals' empty p shells aren't projected on, so their neighbours' counts and shares take in part of that weight.", "These states are calculated without spin–orbit coupling, which would split Sb 5p.", "The remaining notes are on the crystal's structure and ground state.", "r²SCAN puts the magnetic metals Cr, Fe and Co too low in energy beside many of their compounds, so one that has been made can seem unstable, most of all where that element is among its competing phases.", "r²SCAN can give a metal moments that are too large, or that the real one lacks, and can choose the wrong order."], "structure": {"cell": {"a": 3.977, "c": 11.852}, "sites": [["Fe", "1a", 0, 0, 0], ["Pd", "1c", 0.5, 0.5, 0], ["Pd", "2e", 0, 0.5, 0.5], ["Pd", "2h", 0.5, 0.5, 0.3319], ["Pd", "4i", 0, 0.5, 0.1576], ["Sb", "2g", 0, 0, 0.324]], "relaxed_in": "r²SCAN", "starting_structure": "a calculated one from the Alexandria database"}, "values": {"filled_shells": {"Fe 3d": {"electrons_per_atom": 6.3, "centre_eV": -4.23, "lower_mark_eV": -5.6, "upper_mark_eV": -1.4}, "Pd 4d": {"electrons_per_atom": 9.4, "centre_eV": -3.02, "lower_mark_eV": -5.1, "upper_mark_eV": -1.2}, "Sb 5s": {"electrons_per_atom": 1.6, "centre_eV": -10.05, "lower_mark_eV": -11.7, "upper_mark_eV": -1.8}, "Sb 5p": {"electrons_per_atom": 3.1, "centre_eV": -5.0, "lower_mark_eV": -6.6, "upper_mark_eV": -1.5}}, "states_at_the_fermi_level_per_eV_per_atom": 0.43, "mean_states_per_eV_per_atom_in_ranges_from_the_fermi_level": {"−1.5 to 0 eV": 0.83, "−0.3 to 0 eV": 0.35, "0 to 0.3 eV": 0.5, "0 to 1.5 eV": 0.58}, "shares_at_the_fermi_level_percent": {"Pd 4d": 50, "Fe 3d": 24, "Sb 5p": 19, "Sb 5s": 1, "the rest": 7}, "states_at_the_fermi_level_per_eV_per_atom_of_its_element": {"Fe 3d": 1.23, "Pd 4d": 0.28, "Sb 5s": 0.025, "Sb 5p": 0.48}}, "ground_state": {"method": "r²SCAN", "program": "our DFT code", "energy_above_hull_meV_per_atom": 38, "magnetic_order": "ferromagnetic"}, "notes_on_the_results": {"notes": ["Within 1.5 eV of the Fermi level the density of states, per eV and atom and averaged over about 0.1 eV, is highest (1.66) at the lower end of that range. Within 1.5 eV of the Fermi level it is lowest (0.33) at −0.15 eV."]}, "run_times": {"this_property": ["Our DFT code, r²SCAN single point with density of states (12 atoms, 243 k-points, 1,734-point k-mesh for the density of states, spin-polarised): 48 s on 16 vCPUs (AMD EPYC)."]}}